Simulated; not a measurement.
{"formula": "C15H14BrNO3", "space_group": "P-1", "property": "effective masses", "method": {"name": "r²SCAN+rVV10 without spin–orbit coupling or phonons, as the bare bands' conductivity masses, averaged over each edge's carriers at 300 K", "program": "The DFT code and BoltzTraP2 26.3.1"}, "notes": ["A carrier's mass is the harmonic mean over directions.", "The distance to the next band is the least at one k-point, among the states within 0.1 eV of the edge.", "A density-of-states mass gives the effective density of states at 300 K, and can lie under the conductivity mass where a band isn't parabolic.", "Values are capped at 50 mₑ. A heavier mass is only rough, and the interpolation's noise can make it far too light.", "Coordinates of k are in the reciprocal axes of the conventional cell.", "The remaining notes are on the crystal's structure and ground state.", "In a crystal of molecules, the gap in r²SCAN+rVV10 was typically 35 to 45% narrower than by G₀W₀ in our tests."], "structure": {"cell": {"a": 7.815, "b": 8.9, "c": 9.26, "alpha": 89.13, "beta": 83.31, "gamma": 85.05}, "sites": [["C", "2i", 0.0077, 0.2323, 0.1716], ["C", "2i", 0.0683, 0.0738, 0.1671], ["C", "2i", 0.1504, 0.0181, 0.2997], ["C", "2i", 0.163, 0.1098, 0.4149], ["C", "2i", 0.2179, 0.8666, 0.3064], ["C", "2i", 0.2419, 0.0569, 0.5375], ["C", "2i", 0.2518, 0.1579, 0.6518], ["C", "2i", 0.2601, 0.5547, 0.4847], ["C", "2i", 0.2874, 0.3515, 0.8737], ["C", "2i", 0.298, 0.8085, 0.4233], ["C", "2i", 0.3116, 0.9034, 0.5433], ["C", "2i", 0.3311, 0.1084, 0.7707], ["C", "2i", 0.3928, 0.857, 0.67], ["C", "2i", 0.4003, 0.9574, 0.7807], ["C", "2i", 0.4602, 0.3341, 0.1995], ["H", "2i", 0.0419, 0.991, 0.8463], ["H", "2i", 0.1115, 0.227, 0.4129], ["H", "2i", 0.1608, 0.0554, 0.0692], ["H", "2i", 0.1531, 0.5415, 0.4203], ["H", "2i", 0.1484, 0.3638, 0.8689], ["H", "2i", 0.1966, 0.2726, 0.6425], ["H", "2i", 0.2101, 0.5886, 0.5953], ["H", "2i", 0.3159, 0.4064, 0.9711], ["H", "2i", 0.3418, 0.4494, 0.4869], ["H", "2i", 0.3543, 0.4021, 0.7774], ["H", "2i", 0.3528, 0.2668, 0.1856], ["H", "2i", 0.4121, 0.4514, 0.2178], ["H", "2i", 0.4458, 0.6759, 0.8977], ["H", "2i", 0.4615, 0.9241, 0.8765], ["O", "2i", 0.3489, 0.196, 0.8858], ["O", "2i", 0.3695, 0.6635, 0.4166], ["O", "2i", 0.461, 0.7129, 0.6746], ["N", "2i", 0.0391, 0.6411, 0.8264], ["Br", "2i", 0.199, 0.7366, 0.1493]], "relaxed_in": "r²SCAN+rVV10", "starting_structure": "a measured one from the Crystallography Open Database"}, "values": {"electron_mass_mₑ": 7.7, "electron_masses_by_direction_mₑ": {"at 9° from the normal to the bc plane": 3.8, "at 8° from c": 8.2, "normal to the ac plane": "over 50"}, "electron_density_of_states_mass_mₑ": 7.8, "effective_density_of_conduction_states_at_300_K_per_cm3": 5.4e+20, "conduction_bottom_at": "zone-boundary point k = (0.5, 0, 0.5)", "distance_to_the_next_conduction_band_eV": 0.2, "hole_mass_mₑ": 14, "hole_masses_by_direction_mₑ": {"at 5° from the normal to the ab plane": 5.5, "at 7° from a": 38, "at 6° from the normal to the ac plane": "over 50"}, "hole_density_of_states_mass_mₑ": 11, "effective_density_of_valence_states_at_300_K_per_cm3": 8.9e+20, "valence_top_at": "zone-boundary point k = (0.5, 0, 0)", "distance_to_the_next_valence_band_eV": 0.14}, "ground_state": {"method": "r²SCAN+rVV10", "program": "dft", "energy_above_hull_meV_per_atom": 293, "magnetic_order": "none"}, "notes_on_the_results": {"notes": ["Electrons, whose edge lies at the zone-boundary point k = (0.5, 0, 0.5): 3.80 mₑ at 9° from the normal to the bc plane, 8.24 at 8° from c and 350 normal to the ac plane, with a harmonic mean of 7.75. Their density-of-states mass, with all bands and valleys, is 7.76 mₑ. At the edge's own wavevector, the next band lies 0.44 eV higher. Among the states within 0.1 eV of the edge, that vertical distance falls to about 0.20 eV.", "Holes, whose edge lies at the zone-boundary point k = (0.5, 0, 0): 5.54 mₑ at 5° from the normal to the ab plane, 38.2 at 7° from a and 240 at 6° from the normal to the ac plane, with a harmonic mean of 14.2. Their density-of-states mass, with all bands and valleys, is 10.8 mₑ. At the edge's own wavevector, the next band lies 0.19 eV lower. Among the states within 0.1 eV of the edge, that vertical distance falls to about 0.14 eV."], "on_the_method": {"known_error": "We have no test on crystals of molecules or on bands as narrow as its electrons' and holes', whose masses depend strongly on the functional, and whose real carriers often hop as small polarons."}}, "run_times": {"this_property": ["r²SCAN+rVV10 single point with band energies, 5 runs (68 atoms, 16 k-points): from 8 s (bands at 2 k-points) to 54 s (bands at 320 k-points) on 16 vCPUs (AMD EPYC), summing to 3.0 min.", "BoltzTraP2, band interpolation and Boltzmann transport (68 atoms, 4 bands, 314 irreducible k-points): 4 s on 4 vCPUs (AMD EPYC).", "Together these used 47 vCPU-minutes."]}}